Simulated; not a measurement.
{"formula": "SrPtNpO6", "space_group": "P-31c", "property": "relaxed structure and formation energy", "method": {"name": "r²SCAN", "program": "dft", "known_error": "On compounds of Pa to Cm in our tests, with or without rVV10, it missed over 50 measured formation enthalpies by 0.07 to 0.08 eV per atom and 147 volumes by 2.2% on average."}, "notes": ["A learned potential took the relaxation's first steps, and DFT finished it. No distortion of lower symmetry was looked for, except any that an order of spins or orbitals brings, so the crystal may be unstable against one.", "The values with spin–orbit coupling rest on a further run, with no atom moved and the spins started along c. All the others leave it out. With Pa to Cm we haven't tested the coupling's effect on the formation energy against measurement, and it can differ much between functionals and between programs.", "The hull is built from a list of measured and predicted phases of these elements, in the same method. Most of those were relaxed by a learned potential and then loosely by DFT, which in a few left the potential's cell as it was.", "In our tests the cohesive energies of 22 transition metals missed by 0.4 eV per atom on average, and a compound carries its elements' errors in proportion.", "In our tests the cohesive energies of Th to Cm missed by up to 1 eV per atom.", "The formation energy is relative to fcc Sr (ferromagnetic in r²SCAN, unlike the real metal; the moments lower that metal by about 8 meV per Sr atom), fcc Pt, α-Np and O₂ molecules.", "Our list of phases has no other structure of this formula, so none was compared.", "A partly filled 5f shell has several states in r²SCAN, and a calculation can end in one that is up to 0.1 eV per atom above the lowest, with another gap and another ranking of the magnetic orders.", "The moments on neptunium are the spins alone, without the orbital moment, which opposes the spin and is usually as large or larger. The real moments on neptunium, and their order, may be quite different, or they may vanish.", "Neptunium has no stable isotope, so this crystal is radioactive.", "With spin–orbit coupling a gap in r²SCAN is usually too narrow, so it needn't be nearer the real one than the gap without.", "r²SCAN can choose the wrong magnetic order, or give one to a crystal that really has none."], "caution": "Some of these results are doubtful; see the notes after them.", "values": {"formation_energy_eV_per_atom": -2.339, "energy_above_hull_meV_per_atom": 53, "cohesive_energy_eV_per_atom": 5.55, "band_gap_eV": 1.72, "gap_is_direct": false, "least_direct_gap_eV": 1.8, "density_g_per_cm3": 7.55, "volume_Å3_per_atom": 15.04, "magnetic_order": "ferromagnetic", "kind_of_order_is_decided_in_this_method": false, "net_moment_μB_per_formula_unit": 1.0, "formation_energy_with_spin_orbit_eV_per_atom": -2.381, "band_gap_with_spin_orbit_eV": 1.61, "dimensions_of_bonding": 3, "is_polar": false, "nearest_neighbours_Å": {"Pt–O": 2.02, "Np–O": 2.08, "Sr–O": 2.51}, "neighbours": {"Sr": "6 O at 2.51 Å [SrO₆ octahedron, angles 82 to 98°]", "Pt": "6 O at 2.02 Å [PtO₆ octahedron, angles 85 to 92°]", "Np": "6 O at 2.08 Å [NpO₆ octahedron, angles 82 to 93°]", "O": "1 Pt at 2.02 Å, 1 Np at 2.08 Å and 1 Sr at 2.51 Å"}, "shortest_distances_of_other_pairs_Å": {"Pt–Np": 3.07}, "lowest_mixture_of_other_formulas": [{"formula": "SrNpO4", "space_group": "Pbcm", "share_of_atoms": 0.667, "formation_energy_eV_per_atom": -3.276, "structure_is_by_analogy": true}, {"formula": "PtO2", "space_group": "Pnnm", "share_of_atoms": 0.333, "formation_energy_eV_per_atom": -0.625, "structure_is_from": "the Materials Project"}], "energy_above_that_mixture_meV_per_atom": 53}, "structure": {"cell": {"a": 5.31, "c": 11.087}, "sites": [["Sr", "2b", 0, 0, 0], ["Pt", "2c", "1/3", "2/3", 0.25], ["Np", "2d", "2/3", "1/3", 0.25], ["O", "12i", 0.0086, 0.3626, 0.1478]], "relaxed_in": "r²SCAN", "before_relaxation": {"source": "a calculated one from the Alexandria database", "space_group": "P-31c", "cell": {"a": 5.356, "c": 11.208}, "sites": [["Sr", "2b", 0, 0, 0], ["Pt", "2c", "1/3", "2/3", 0.25], ["Np", "2d", "2/3", "1/3", 0.25], ["O", "12i", 0.0064, 0.3621, 0.1474]]}}, "notes_on_the_results": {"notes": ["The lowest orders that were compared lie within 1 meV per magnetic atom of each other, so in this method the crystal would order only below about 10 K, if at all, unless other pairs of spins couple more strongly.", "Through its 6 O, Sr shares corners with 6 Pt and 6 Np. Through its 6 O, Pt shares edges with 3 Np, and corners with 6 Sr. Through its 6 O, Np shares edges with 3 Pt, and corners with 6 Sr.", "The magnetic order is undecided, since the lowest states are too close to rank with confidence.", "The band gap runs from the top of the valence bands at Γ in the minority spin to the bottom of the conduction bands at M in the other. The least direct gap within one spin lies at Γ. r²SCAN puts the filled 5f levels of neptunium too high and the empty ones too low, so the real gap may be much wider than r²SCAN's, as it was by 1.5 to 2 eV in our tests of three dioxides."]}, "run_times": {"relaxation_and_ground_state": ["The learned potential PET-OMat, first guess at the structure, which DFT may not use (18 atoms): 11 s on 4 vCPUs (AMD EPYC).", "r²SCAN single point, 4 runs (18 atoms): from 9 s (32 k-points, light settings) to 43 s (48 k-points, spin-polarised) on 4 vCPUs (Intel Xeon), summing to 1.8 min.", "r²SCAN single point, 12 runs (spin-polarised): from 9 s (18 atoms, 32 k-points, light settings) to 68 s (18 atoms, 196 k-points) on 16 vCPUs, summing to 5.9 min.", "r²SCAN relaxation (18 atoms, 48 k-points, spin-polarised, 4 steps): 37 s on 16 vCPUs (Intel Xeon).", "r²SCAN single point with band energies, 2 runs (18 atoms, 196 k-points, spin-polarised): 27 s (bands at 36 k-points) and 78 s (bands at 9 k-points) on 16 vCPUs (Intel Xeon).", "r²SCAN single point with band energies (18 atoms, 32 k-points, bands at 9 k-points, spin-polarised): 42 s on 4 vCPUs (Intel Xeon).", "r²SCAN+SOC single point with band energies, 2 runs (18 atoms, 32 k-points): 70 s (bands at 9 k-points) and 4.8 min (with a search for the band edges over many further k-points) on 16 vCPUs (Intel Xeon).", "Together these used 4.0 vCPU-hours."]}}